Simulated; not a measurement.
{"formula": "La3Y2Sb3", "space_group": "P6_3/mcm", "property": "relaxed structure and formation energy", "method": {"name": "r²SCAN+rVV10", "program": "dft", "known_error": "On compounds with a large volume per atom in our tests, it missed measured formation enthalpies by 0.06 eV per atom and volumes by 1.7% on average. Its competing phases and elements may have used any of our builds. Put on one zero, their energies agreed within 0.13 meV per atom in nine of ten, but about one magnetic run in fifty ended in another state."}, "notes": ["A learned potential took the relaxation's first steps, and DFT finished it. No distortion of lower symmetry was looked for, except any that an order of spins or orbitals brings, so the crystal may be unstable against one.", "The values with spin–orbit coupling rest on a further run, with no atom moved and the spins started along c. All the others leave it out.", "The hull is built from a list of measured and predicted phases of these elements, in the same method. Most of those were relaxed by a learned potential and then loosely by DFT, which in a few left the potential's cell as it was.", "In our tests the cohesive energies of 22 transition metals missed by 0.4 eV per atom on average, and a compound carries its elements' errors in proportion.", "The states at the Fermi level are averaged over about 0.1 eV.", "The formation energy is relative to double hcp La, hcp Y (ferromagnetic in r²SCAN+rVV10, unlike the real metal; the moments lower that metal by about 40 meV per Y atom) and rhombohedral Sb.", "Our list of phases has no other structure of this formula, so none was compared."], "caution": "Some of these results are doubtful; see the notes after them.", "structure": {"cell": {"a": 9.301, "c": 6.542}, "sites": [["La", "6g", 0.2507, 0, 0.25], ["Y", "4d", "1/3", "2/3", 0], ["Sb", "6g", 0.6068, 0, 0.25]], "relaxed_in": "r²SCAN+rVV10", "before_relaxation": {"source": "a calculated one from the Alexandria database", "space_group": "P6_3/mcm", "cell": {"a": 9.315, "c": 6.565}, "sites": [["La", "6g", 0.2501, 0, 0.25], ["Y", "4d", "1/3", "2/3", 0], ["Sb", "6g", 0.6065, 0, 0.25]]}}, "values": {"formation_energy_eV_per_atom": -1.134, "energy_above_hull_meV_per_atom": 33, "cohesive_energy_eV_per_atom": 4.85, "band_gap_eV": 0.0, "states_at_fermi_level_per_eV_per_atom": 0.74, "unenhanced_sommerfeld_coefficient_mJ_per_K2_per_mol_of_atoms": 1.75, "density_g_per_cm3": 6.5, "volume_Å3_per_atom": 30.63, "magnetic_order": "antiferromagnetic", "kind_of_order_is_decided_in_this_method": false, "net_moment_μB_per_formula_unit": 0.0, "formation_energy_with_spin_orbit_eV_per_atom": -1.135, "band_gap_with_spin_orbit_eV": 0.0, "states_at_fermi_level_with_spin_orbit_per_eV_per_atom": 0.74, "dimensions_of_bonding": 3, "is_polar": false, "nearest_neighbours_Å": {"La–Sb": 3.21, "Y–Y": 3.27}, "neighbours": {"La": "5 Sb (2 at 3.21, 1 at 3.31 and 2 at 3.53 Å), 4 Y at 3.91 Å and 6 La (4 at 4.02 and 2 at 4.04 Å)", "Y": "2 Y at 3.27 Å, 6 Sb at 3.30 Å and 6 La at 3.91 Å", "Sb": "5 La (2 at 3.21, 1 at 3.31 and 2 at 3.53 Å) and 4 Y at 3.30 Å"}, "shortest_distances_of_other_pairs_Å": {"Sb–Sb": 3.83}, "lowest_mixture_of_other_formulas": [{"formula": "Y5Sb3", "space_group": "P6_3/mcm", "share_of_atoms": 0.4, "formation_energy_eV_per_atom": -1.117, "structure_is_from": "the Materials Project"}, {"formula": "La2Sb", "space_group": "I4/mmm", "share_of_atoms": 0.338, "formation_energy_eV_per_atom": -1.091, "structure_is_from": "the Materials Project"}, {"formula": "La4Sb3", "space_group": "I-43d", "share_of_atoms": 0.263, "formation_energy_eV_per_atom": -1.338, "structure_is_from": "the Materials Project"}], "energy_above_that_mixture_meV_per_atom": 33}, "notes_on_the_results": {"notes": ["The relaxed crystal is itself among the listed phases, one from Alexandria.", "The magnetic order is undecided, since the lowest states are too close to rank with confidence. DFT often gives a metal weak moments that the real one lacks, so this one's may not be real."]}, "run_times": {"relaxation_and_ground_state": ["The learned potential PET-MAD, first guess at the structure, which DFT may not use (16 atoms): 12 s on 4 vCPUs (AMD EPYC).", "r²SCAN+rVV10 single point, 2 runs (16 atoms): 21 s (150 k-points, light settings) and 46 s (36 k-points, spin-polarised) on 4 vCPUs (AMD EPYC).", "r²SCAN+rVV10 single point, 16 runs (spin-polarised): from 17 s (16 atoms, 150 k-points, light settings) to 1.9 min (32 atoms, 108 k-points, light settings) on 16 vCPUs (AMD EPYC), summing to 14 min.", "r²SCAN+rVV10 relaxation, 2 runs (16 atoms, spin-polarised, 5 steps): 42 s (96 k-points) and 84 s (288 k-points) on 16 vCPUs (AMD EPYC).", "r²SCAN+rVV10 single point, 2 runs (16 atoms, 150 k-points, spin-polarised, light settings): 59 to 73 s each on 16 vCPUs (AMD EPYC).", "r²SCAN+rVV10 single point with band energies (32 atoms, 144 k-points, bands at 78 k-points, spin-polarised): 3.4 min on 16 vCPUs (AMD EPYC).", "r²SCAN+rVV10 single point with density of states (32 atoms, 30 k-points, 240-point k-mesh for the density of states, spin-polarised): 1.7 min on 16 vCPUs (AMD EPYC).", "r²SCAN+rVV10+SOC single point with density of states (32 atoms, 30 k-points, 240-point k-mesh for the density of states): 9.4 min on 16 vCPUs (AMD EPYC).", "Together these used 8.8 vCPU-hours."]}}